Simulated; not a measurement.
{"material": "amorphous SiO₂/largely crystalline HfO₂ with an oxide layer of 75% Sr and 25% Ta", "family": "dipole layers between amorphous silica and largely crystalline hafnia", "design": {"dopant": "Sr", "codopant": "Ta", "share": 25}, "added_cations_1e14_per_cm2": {"Sr": 5.44, "Ta": 1.81}, "method": "Learned potentials made this structure. NEP89 quenched the two films, and PET-MAD relaxed them, and then, with every mass set to 25 u, melted the middle of the stack at 5000 K, held it at 3200 K for 4.5 ps, cooled it to 1400 K in 9 ps and then to 100 K, and relaxed it. r²SCAN at 500 eV (PAW, Γ point, dipole correction) then relaxed it for up to 12 steps, towards 0.12 eV/Å. Atoms tagged 0 stayed where the potentials put them, and those tagged 2 moved as one body. The undoped stacks' and crystalline oxides' values were calculated beforehand in the DFT code, with the same PAW files. A threshold shift is the vacuum step of a blank, which is the same stack with a layer of HfO₂, less this stack's.", "check_against_measurements": "This method missed its check: for six elements, differences between mean shifts were 0.32 V off, where 0.25 was allowed and predicting no change gives 0.44. That supports a large change's direction, and not its size. The other quantities are unchecked. Measured with Sr alone, in other stacks: the most negative of five caps of unknown dose (Kirsch et al., Applied Physics Letters, 2008), whose shifts were 0.25 to 0.6 V in size (Sivasubramani et al., VLSI Symposium 2007).", "limits": "There is no silicon channel, gate metal or fixed charge, and the layer was put at the interface by hand. The potentials have no explicit long-range electrostatics. PET-MAD's energies favour large dipoles more than r²SCAN's do, so it probably exaggerates differences between layers. The slab's free faces can set its gap. The melt's height is fixed by an assumed volume for each oxide, which the added thickness mostly repeats.", "note": "This is one small glass. Its step scatters from glass to glass by 0.6 to 1.2 V, depending on the layer, so only the mean of many is a prediction. A state's shares are as the DFT code divides it among the atoms, and another division would give other shares.", "zero_of_the_shifts": "The blank only adds HfO₂ to HfO₂, which should shift nothing, yet its vacuum step lies 0.26 ± 0.05 V from that of the stack with no layer, for an unknown cause. So the zero of these shifts is unsure by about that much, and those from the blank were mostly more negative than the measured ones.", "threshold_shift_of_all_cells_V": {"mean": -0.908, "standard_error": 0.078, "cells": 128, "mean_from_the_stack_with_no_layer": -0.643}, "r2SCAN": {"vacuum_step_hafnia_less_silica_eV": -0.513, "slab_gap_eV": 3.822, "highest_filled_state_shares": {"O": 0.94, "Si": 0.0, "Hf": 0.03, "Sr": 0.02, "Ta": 0.0}, "lowest_empty_state_shares": {"O": 0.53, "Si": 0.07, "Hf": 0.01, "Sr": 0.08, "Ta": 0.31}, "threshold_shift_V": -1.486, "largest_force_left_eV_per_angstrom": 0.084, "dopants": {"Sr": {"effective_coordination_number": 4.54, "oxygen_bond_angstrom": 2.469, "share_of_its_oxygens_on_Si": 0.11, "share_of_its_oxygens_on_Hf": 0.67}, "Ta": {"effective_coordination_number": 4.6, "oxygen_bond_angstrom": 1.91, "share_of_its_oxygens_on_Si": 0.3, "share_of_its_oxygens_on_Hf": 0.3}}, "Si_O_Si_bridges": 46, "oxygens_on_one_Si": 4, "O_O_bonds": 0}, "HSE06_on_that_structure": {"vacuum_step_hafnia_less_silica_eV": -0.603, "slab_gap_eV": 4.828}, "structure_from_the_learned_potentials": {"cell_angstrom": [10.5, 10.5, 29.0], "elements": "O O O O Si O O Si O O O Si O O Si O O Si O O O O O O O O O O Si O Si O Si O O Si O Si O O O O Si O Si O O Si O O Si Si Si O O Si O O O O O Si Si O Si Si O Si Si Si O O O O O O O O O O O Hf Hf O Hf Hf O O O O O O O O O O O O O Hf O Hf O Hf O O O Hf O O O O Hf O O O O O Hf O Hf O Hf Hf Hf Hf Hf Hf Hf Hf O O O Hf Hf O O Hf O O O Hf O Hf O Sr O O O O Sr Ta Sr O O Ta Sr O O O Sr O Sr", "tags": "1011110101001111001100110100100110001000100101010101011100000001010010011121111122212121112221212222221212111222111122121121111121221222222211121111111111111111111", "positions_angstrom": [[1.292, 1.861, 9.852], [8.316, 8.392, 5.293], [5.584, 3.886, 11.397], [2.053, 0.22, 11.771], [2.508, 1.585, 10.936], [8.421, 5.068, 12.076], [6.318, 6.711, 5.115], [6.31, 2.43, 11.266], [1.421, 1.264, 5.369], [5.484, 9.886, 10.564], [6.534, 1.057, 5.794], [5.37, 5.598, 5.806], [3.761, 1.189, 10.004], [4.524, 5.021, 9.285], [8.631, 9.117, 11.354], [10.371, 3.48, 12.243], [9.181, 1.003, 5.435], [1.27, 0.757, 8.666], [7.602, 10.078, 12.125], [7.878, 2.563, 11.673], [0.269, 9.429, 5.569], [5.67, 9.144, 5.601], [8.413, 7.628, 11.984], [3.087, 7.156, 9.241], [2.613, 5.385, 7.41], [6.52, 6.231, 10.673], [7.86, 4.992, 7.971], [8.038, 2.604, 7.151], [5.173, 5.321, 10.731], [3.978, 0.631, 5.57], [2.709, 4.539, 6.025], [9.065, 6.266, 9.823], [2.615, 6.687, 10.769], [3.137, 3.019, 6.323], [5.168, 0.045, 7.867], [8.206, 8.943, 8.194], [1.243, 9.806, 9.429], [0.126, 0.5, 5.952], [1.202, 4.577, 5.433], [2.591, 0.856, 7.739], [2.758, 2.874, 11.858], [9.595, 8.329, 7.615], [6.825, 8.054, 5.876], [4.05, 6.238, 11.511], [2.78, 1.459, 6.238], [6.204, 1.779, 9.763], [8.992, 4.563, 5.631], [8.07, 6.328, 11.102], [10.44, 6.802, 5.641], [5.693, 1.352, 12.34], [10.389, 5.257, 6.114], [1.231, 9.505, 11.019], [3.793, 6.082, 8.25], [10.196, 9.502, 11.552], [9.32, 3.713, 9.843], [5.949, 10.203, 12.141], [3.939, 5.173, 5.138], [8.042, 10.459, 7.628], [7.034, 8.044, 7.505], [0.086, 0.824, 7.565], [4.993, 6.322, 7.207], [9.786, 8.22, 6.0], [7.77, 4.099, 6.621], [8.232, 9.021, 9.789], [9.235, 4.966, 8.84], [5.15, 0.548, 9.449], [6.305, 4.276, 5.963], [5.329, 0.082, 6.244], [9.018, 3.664, 11.436], [7.97, 1.132, 6.516], [10.423, 5.112, 7.748], [2.02, 8.116, 11.412], [4.824, 1.88, 18.293], [10.13, 1.742, 18.265], [5.813, 7.042, 23.831], [9.971, 7.028, 20.253], [4.741, 3.538, 20.244], [7.18, 6.912, 19.669], [4.772, 0.069, 20.123], [4.693, 8.698, 18.37], [8.576, 1.79, 22.069], [1.856, 8.787, 23.457], [4.442, 0.039, 22.358], [1.961, 3.54, 19.911], [9.689, 3.54, 22.358], [5.909, 5.298, 19.831], [5.854, 5.285, 21.875], [1.405, 3.54, 14.312], [9.678, 10.288, 16.492], [7.286, 0.082, 20.027], [8.255, 7.036, 23.883], [3.003, 0.038, 23.882], [3.326, 5.289, 22.07], [2.109, 5.272, 18.086], [0.562, 7.04, 23.829], [9.947, 3.524, 20.163], [5.813, 3.538, 23.833], [0.605, 8.786, 21.872], [3.003, 3.538, 23.885], [1.855, 5.288, 23.457], [8.254, 0.038, 23.882], [7.108, 8.787, 23.459], [1.992, 7.093, 19.787], [1.856, 1.786, 23.458], [10.022, 8.636, 18.283], [0.604, 5.289, 21.871], [9.966, 10.496, 20.175], [0.897, 8.78, 19.811], [4.695, 7.03, 20.253], [3.326, 1.79, 22.069], [8.578, 8.788, 22.068], [8.575, 5.289, 22.067], [8.635, 7.102, 18.315], [7.185, 3.774, 19.363], [9.723, 5.33, 18.27], [7.436, 8.968, 18.118], [8.254, 3.54, 23.885], [5.854, 1.78, 21.875], [3.474, 6.998, 18.311], [0.603, 1.779, 21.873], [3.426, 3.54, 18.386], [7.548, 1.655, 18.042], [7.106, 1.786, 23.459], [6.114, 8.846, 19.78], [3.587, 0.086, 18.291], [0.742, 5.299, 19.71], [0.978, 1.752, 19.778], [8.884, 3.36, 18.226], [4.44, 3.539, 22.362], [6.192, 1.825, 19.726], [3.003, 7.038, 23.883], [5.854, 8.786, 21.875], [3.62, 3.467, 16.421], [9.692, 0.039, 22.356], [7.106, 5.288, 23.46], [3.326, 8.788, 22.068], [0.563, 3.54, 23.827], [4.441, 7.04, 22.359], [5.813, 0.039, 23.831], [0.562, 0.038, 23.829], [9.174, 3.493, 16.288], [8.755, 0.039, 18.478], [4.7, 5.329, 18.261], [9.692, 7.039, 22.356], [4.354, 10.479, 16.454], [0.672, 1.85, 15.926], [1.538, 9.924, 15.156], [3.687, 7.233, 16.294], [2.261, 1.724, 18.082], [0.304, 7.304, 15.771], [5.342, 1.986, 15.937], [0.605, 9.001, 16.442], [5.85, 8.474, 16.18], [5.252, 9.375, 13.302], [2.041, 10.474, 19.94], [1.604, 4.259, 12.608], [9.16, 5.548, 15.113], [1.607, 5.446, 10.856], [2.014, 8.98, 17.845], [7.775, 6.694, 16.61], [2.331, 5.339, 15.675], [2.079, 5.893, 13.37], [3.062, 8.49, 13.921]]}, "structure_after_r2SCAN": {"cell_angstrom": [10.5, 10.5, 29.0], "elements": "O O O O Si O O Si O O O Si O O Si O O Si O O O O O O O O O O Si O Si O Si O O Si O Si O O O O Si O Si O O Si O O Si Si Si O O Si O O O O O Si Si O Si Si O Si Si Si O O O O O O O O O O O Hf Hf O Hf Hf O O O O O O O O O O O O O Hf O Hf O Hf O O O Hf O O O O Hf O O O O O Hf O Hf O Hf Hf Hf Hf Hf Hf Hf Hf O O O Hf Hf O O Hf O O O Hf O Hf O Sr O O O O Sr Ta Sr O O Ta Sr O O O Sr O Sr", "tags": "1011110101001111001100110100100110001000100101010101011100000001010010011121111122212121112221212222221212111222111122121121111121221222222211121111111111111111111", "positions_angstrom": [[1.331, 1.869, 9.84], [8.316, 8.392, 5.293], [5.606, 3.866, 11.379], [2.076, 0.222, 11.752], [2.557, 1.55, 10.903], [8.439, 5.05, 12.046], [6.318, 6.711, 5.115], [6.335, 2.412, 11.246], [1.421, 1.264, 5.369], [5.596, 9.864, 10.502], [6.534, 1.057, 5.794], [5.37, 5.598, 5.806], [3.795, 1.119, 9.983], [4.525, 4.991, 9.256], [8.697, 9.098, 11.338], [10.41, 3.475, 12.159], [9.181, 1.003, 5.435], [1.27, 0.757, 8.666], [7.724, 10.136, 12.071], [7.895, 2.55, 11.682], [0.269, 9.429, 5.569], [5.67, 9.144, 5.601], [8.398, 7.626, 11.967], [3.128, 7.176, 9.227], [2.613, 5.385, 7.41], [6.559, 6.192, 10.612], [7.86, 4.992, 7.971], [8.038, 2.604, 7.151], [5.209, 5.295, 10.684], [3.978, 0.631, 5.57], [2.709, 4.539, 6.025], [9.102, 6.262, 9.822], [2.656, 6.678, 10.748], [3.137, 3.019, 6.323], [5.168, 0.045, 7.867], [8.206, 8.943, 8.194], [1.248, 9.811, 9.432], [0.126, 0.5, 5.952], [1.202, 4.577, 5.433], [2.591, 0.856, 7.739], [2.866, 2.84, 11.802], [9.595, 8.329, 7.615], [6.825, 8.054, 5.876], [4.114, 6.242, 11.455], [2.78, 1.459, 6.238], [6.226, 1.791, 9.734], [8.992, 4.563, 5.631], [8.089, 6.317, 11.089], [10.44, 6.802, 5.641], [5.74, 1.302, 12.3], [10.389, 5.257, 6.114], [1.285, 9.483, 11.022], [3.793, 6.082, 8.25], [10.259, 9.433, 11.564], [9.285, 3.687, 9.807], [6.07, 10.169, 12.072], [3.939, 5.173, 5.138], [8.042, 10.459, 7.628], [7.034, 8.044, 7.505], [0.086, 0.824, 7.565], [4.993, 6.322, 7.207], [9.786, 8.22, 6.0], [7.77, 4.099, 6.621], [8.284, 9.01, 9.78], [9.235, 4.966, 8.84], [5.199, 0.536, 9.433], [6.305, 4.276, 5.963], [5.329, 0.082, 6.244], [9.028, 3.65, 11.408], [7.97, 1.132, 6.516], [10.423, 5.112, 7.748], [2.086, 8.103, 11.392], [5.25, 1.67, 17.969], [10.544, 1.532, 17.943], [6.278, 6.835, 23.504], [10.416, 6.811, 19.912], [5.178, 3.327, 19.909], [7.612, 6.689, 19.358], [5.222, -0.132, 19.789], [5.12, 8.494, 18.056], [9.041, 1.584, 21.742], [2.321, 8.58, 23.13], [4.907, -0.168, 22.031], [2.412, 3.331, 19.572], [10.155, 3.334, 22.031], [6.351, 5.082, 19.512], [6.319, 5.078, 21.548], [1.456, 3.569, 14.18], [9.972, 10.075, 16.17], [7.726, -0.129, 19.732], [8.72, 6.83, 23.556], [3.469, -0.169, 23.555], [3.792, 5.082, 21.743], [2.562, 5.066, 17.757], [1.028, 6.833, 23.502], [10.402, 3.329, 19.833], [6.278, 3.331, 23.506], [1.071, 8.58, 21.545], [3.469, 3.331, 23.558], [2.32, 5.081, 23.13], [8.72, -0.169, 23.554], [7.573, 8.58, 23.132], [2.433, 6.906, 19.443], [2.321, 1.579, 23.13], [10.449, 8.449, 17.976], [1.069, 5.082, 21.544], [10.42, 10.297, 19.852], [1.349, 8.602, 19.491], [5.13, 6.815, 19.918], [3.792, 1.583, 21.742], [9.043, 8.581, 21.741], [9.04, 5.082, 21.74], [9.073, 6.902, 18.031], [7.617, 3.564, 19.07], [10.179, 5.117, 17.908], [7.868, 8.746, 17.833], [8.72, 3.333, 23.558], [6.319, 1.573, 21.548], [3.936, 6.782, 18.026], [1.068, 1.572, 21.546], [3.877, 3.31, 18.062], [7.95, 1.441, 17.75], [7.572, 1.58, 23.132], [6.546, 8.64, 19.464], [4.023, -0.114, 17.947], [1.189, 5.093, 19.37], [1.418, 1.545, 19.448], [9.288, 3.147, 17.944], [4.906, 3.332, 22.034], [6.61, 1.604, 19.416], [3.469, 6.831, 23.556], [6.32, 8.579, 21.548], [4.104, 3.239, 16.087], [10.157, -0.168, 22.029], [7.572, 5.081, 23.132], [3.792, 8.581, 21.741], [1.029, 3.333, 23.5], [4.907, 6.833, 22.032], [6.279, -0.168, 23.504], [1.028, -0.168, 23.502], [9.435, 3.22, 16.003], [9.163, -0.16, 18.183], [5.151, 5.115, 17.926], [10.157, 6.832, 22.029], [4.815, 10.269, 16.139], [0.956, 1.635, 15.601], [1.873, 9.832, 14.895], [4.144, 7.043, 15.996], [2.68, 1.516, 17.739], [0.788, 7.169, 15.441], [5.869, 1.77, 15.639], [0.961, 8.847, 16.159], [6.314, 8.258, 15.875], [5.469, 9.242, 13.189], [2.498, 10.281, 19.634], [1.678, 4.226, 12.461], [9.687, 5.288, 14.951], [1.647, 5.43, 10.731], [2.416, 8.844, 17.51], [8.231, 6.5, 16.32], [2.889, 5.116, 15.398], [2.242, 5.83, 13.187], [3.366, 8.273, 13.861]]}, "run_times": ["melt and quench of 2 cells with the learned potential PET-MAD, 64 runs (163 atoms): 2,571 to 5,003 s each on 4 vCPUs (AMD EPYC, Intel Xeon).", "r²SCAN relaxation, 128 runs (163 atoms): 130 to 856 s each on 16 vCPUs (AMD EPYC, Intel Xeon).", "HSE06 single point, 4 runs (163 atoms): 419 to 709 s each on 16 vCPUs (AMD EPYC, Intel Xeon)."]}